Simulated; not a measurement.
{"formula": "MgNiIr2", "space_group": "C2/m", "property": "electric field gradients and quadrupole couplings", "method": {"name": "r²SCAN", "program": "our DFT code", "known_error": "These runs use our DFT code's usual PAW data, as the ground state did."}, "notes": ["The gradients are for atoms at rest. Vzz is the tensor's principal value of largest size. A coupling is the size of eQVzz/h, for the isotope's tabulated quadrupole moment Q (Stone, IAEA, INDC(NDS)-0833, 2021).", "Spin–orbit coupling is left out, which can move the gradients at and beside Ir. In our tests it moved some heavy elements' by next to nothing, and Bi's in Bi₂Se₃ by over half.", "The gradients are those of the magnetic state, whose order, uneven filling of the orbitals or slight distortion can give a site a gradient or an asymmetry that the structure's symmetry forbids. Where it makes a site's atoms differ, the largest is given. An NQR line leaves out the hyperfine field of that order, which would split it.", "The remaining notes are on the crystal's structure and ground state.", "r²SCAN can give a metal moments that are too large, or that the real one lacks, and can choose the wrong order."], "caution": "Some of these results are doubtful; see the notes after them.", "values": {"sites": {"Mg": {"Vzz_1e21_V_per_m2": -1.95, "asymmetry": 0.47, "isotope": "25Mg", "quadrupole_coupling_size_MHz": 9.37, "highest_NQR_line_MHz": 2.7}, "Ni": {"Vzz_1e21_V_per_m2": 1.5, "asymmetry": 0.43, "isotope": "61Ni", "quadrupole_coupling_size_MHz": 5.89, "highest_NQR_line_MHz": 3.04}, "Ir": {"Vzz_1e21_V_per_m2": 6.13, "asymmetry": 0.49, "Vzz_axis": "along a", "isotope": "191Ir", "quadrupole_coupling_size_MHz": 121, "highest_NQR_line_MHz": 62.8}}}, "structure": {"cell": {"a": 8.751, "b": 2.731, "c": 4.709, "beta": 100.98}, "sites": [["Mg", "2a", 0, 0, 0], ["Ni", "2d", 0, 0.5, 0.5], ["Ir", "4i", 0.2424, 0, 0.7354]], "relaxed_in": "r²SCAN", "starting_structure": "a calculated one from the Alexandria database"}, "ground_state": {"method": "r²SCAN", "program": "our DFT code", "energy_above_hull_meV_per_atom": 108, "magnetic_order": "ferromagnetic", "kind_of_order_is_decided_in_this_method": false}, "notes_on_the_results": {"notes": ["By Löwdin's projections in our DFT code, Ir's d orbitals hold 8.15 electrons, and dxy + dx²−y² − (dxz + dyz)/2 − dz² is −0.36, with z along the axis of Vzz. These counts move charge from anions to cations, so they compare only between sites with like neighbours, and to about 0.03 electron. A positive imbalance makes Vzz more positive, but uneven p orbitals, which aren't counted, often outweigh it.", "The gradient at Ir is less sure than the known error says.", "The gradient at Ni is less sure than the known error says. In our repeats of gradients over 0.3 × 10²¹ V/m² that passed our other checks, our DFT code's and VASP's sizes differed by over a quarter at 17 of 48 sites of Ni, against 4% of the sites of most other elements.", "At Mg and Ni, a coarser mesh of k-points may change the gradient by up to a quarter, or by 0.04 × 10²¹ V/m² where it is small.", "The remaining notes are on the crystal's structure and ground state.", "The magnetic order is undecided, since the lowest states are too close to rank with confidence."]}, "run_times": {"this_property": ["Our DFT code, r²SCAN single point with electric field gradients (4 atoms, 19,000 k-points, spin-polarised): 5.5 min on 16 vCPUs (Intel Xeon).", "Our DFT code, r²SCAN single point with electric field gradients on a coarser k-mesh as a check (4 atoms, 7,776 k-points, spin-polarised): 2.5 min on 16 vCPUs (Intel Xeon).", "Our DFT code, r²SCAN single point (4 atoms, 4,320 k-points, spin-polarised): 87 s on 16 vCPUs (Intel Xeon).", "Together these used 2.5 vCPU-hours."]}}